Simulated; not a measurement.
{"formula": "PtAlO4", "space_group": "I4_1md", "property": "band gap", "method": {"name": "HSE06, without phonons or spin–orbit coupling", "program": "dft", "known_error": "We have no test on such magnets, and in our tests on 44 magnetic insulators of 3d metals HSE06 missed the measured gap by 0.7 eV on average."}, "notes": ["The least direct gap is taken within one spin.", "HSE06's band edges were sought on its k-mesh, at points where the ground state's bands lie at or near their edges, and where its own levels pointed to a narrower gap. So a place that symmetry doesn't fix is usually taken from those bands, and is only rough.", "HSE06 with spin–orbit coupling isn't set up here for magnets.", "Spin–orbit coupling, which is left out, may change this gap.", "Coordinates of k are in the reciprocal axes of the conventional cell.", "The remaining notes are on the crystal's structure and ground state.", "Without a U, r²SCAN can turn an insulating oxide or halide with moments into a metal.", "r²SCAN can give a metal moments that are too large, or that the real one lacks, and can choose the wrong order."], "caution": "Some of these results are doubtful; see the notes after them.", "structure": {"cell": {"a": 6.286, "c": 5.988}, "sites": [["Pt", "4a", 0, 0, 0], ["Al", "4a", 0, 0, 0.4851], ["O", "8b", 0, 0.3013, 0.5044], ["O", "8b", 0, 0.3084, 0.9866]], "relaxed_in": "r²SCAN", "starting_structure": "a calculated one from the Open Quantum Materials Database"}, "values": {"band_gap_eV": 0.27, "gap_type": "indirect", "valence_top_at": "near k = (0.63, 0, 0)", "conduction_bottom_at": "near k = (0, 0, 0.33)", "least_direct_gap_eV": 0.44, "least_direct_gap_at": "near k = (0, 0, 0.39)", "band_gap_with_spin_orbit_eV": null, "sizes_of_the_largest_moments_within_atomic_spheres_μB": {"Pt": 0.3, "O": 0.16}}, "ground_state": {"method": "r²SCAN", "program": "dft", "energy_above_hull_meV_per_atom": 13, "band_gap_eV": 0.0, "band_gap_with_spin_orbit_eV": 0.0, "magnetic_order": "ferromagnetic"}, "notes_on_the_results": {"notes": ["Both edges belong to the minority spin.", "HSE06 can hold up moments and open a false gap in a compound of a 4d or 5d metal that is really a metal, as many ruthenates and molybdates are.", "The remaining notes are on the crystal's structure and ground state.", "Spin–orbit coupling takes the ground state's density of states at the Fermi level from 0.13 to 0.17 per eV per atom."]}, "run_times": {"this_property": ["HSE06 single point with band energies, 3 runs (12 atoms, 5×5×5 k-mesh, spin-polarised): from 45 s (bands at 16 k-points) to 68 s (bands at 5 k-points) on 16 vCPUs (AMD EPYC), summing to 2.9 min.", "PBEsol+U single point, 6 runs (12 atoms, 3×3×3 k-mesh, spin-polarised): 6 to 9 s each on 4 vCPUs (AMD EPYC), summing to 44 s.", "PBEsol+U search for the lowest filling of the orbitals (12 atoms, 3×3×3 k-mesh, spin-polarised, light settings): 7 s on 4 vCPUs (AMD EPYC).", "HSE06 single point with band energies (12 atoms, 5×5×5 k-mesh, bands at 16 k-points, spin-polarised): 3.7 min on 16 vCPUs (AMD EPYC).", "Together these used 1.8 vCPU-hours."]}}